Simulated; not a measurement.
{"formula": "ZrTaRu2", "space_group": "P4/mmm", "property": "orbital make-up of the electronic states", "method": {"name": "r²SCAN, with Löwdin's projections of the states", "program": "our DFT code", "known_error": "In our tests on 61 crystals, our DFT code and VASP agreed within 0.05 eV on a centre and 1 point on a share nine times in ten, but another choice of orbitals often changes a share by 10 to 60% of itself, and typically moves a centre by 0.1 eV, or by 0.3 for an early metal's d and 0.7 for a metal's p."}, "notes": ["Our DFT code projects the states on free atoms' orbitals, made orthogonal by Löwdin's method, and our own script averages over energy, so counts and shares are approximate.", "A shell's centre is the mean energy of the middle 80% of its filled states, over all its element's atoms, and its marks are the means around their 10% and 90% points. Its count includes its share of the bonds, so a formally empty shell has one too.", "Energies are from the Fermi level, and states are counted down to −12 eV, or −17 for Zr 4d and Ta 5d. A shell may have gaps between its marks, so its centre is a mean and needn't be a level. Weight in a distant band can pull a mark far out, and the centre too.", "Densities of states are of both spins, and are converged to about 5%, except beside narrow peaks and in dips. Those at the Fermi level are averaged over about 0.1 eV, so beside a steep edge they take in its tail.", "The rest of the states lies in shells that aren't named, such as most elements' outer s, or in no orbital, as between the atoms. Most metals' empty p shells aren't projected on, so their neighbours' counts and shares take in part of that weight.", "These states are calculated without spin–orbit coupling, which would split Ta 5d."], "caution": "The crystal's structure or ground state is in some doubt; see the notes after the results.", "values": {"filled_shells": {"Zr 4d": {"electrons_per_atom": 2.9, "centre_eV": -3.53, "lower_mark_eV": -5.3, "upper_mark_eV": -1.3}, "Ta 5d": {"electrons_per_atom": 3.7, "centre_eV": -3.5, "lower_mark_eV": -5.3, "upper_mark_eV": -1.1}, "Ru 4d": {"electrons_per_atom": 7.3, "centre_eV": -3.43, "lower_mark_eV": -5.1, "upper_mark_eV": -1.8}}, "states_at_the_fermi_level_per_eV_per_atom": 0.75, "mean_states_per_eV_per_atom_in_ranges_from_the_fermi_level": {"−1.5 to 0 eV": 0.31, "−0.3 to 0 eV": 0.5, "0 to 0.3 eV": 1.12, "0 to 1.5 eV": 1.37}, "shares_at_the_fermi_level_percent": {"Ru 4d": 49, "Ta 5d": 31, "Zr 4d": 13, "the rest": 7}, "states_at_the_fermi_level_per_eV_per_atom_of_its_element": {"Zr 4d": 0.39, "Ta 5d": 0.92, "Ru 4d": 0.74}}, "structure": {"cell": {"a": 4.554, "c": 3.171}, "sites": [["Zr", "1a", 0, 0, 0], ["Ta", "1c", 0.5, 0.5, 0], ["Ru", "2e", 0, 0.5, 0.5]], "relaxed_in": "r²SCAN", "starting_structure": "a calculated one from the Alexandria database"}, "ground_state": {"method": "r²SCAN", "program": "our DFT code", "energy_above_hull_meV_per_atom": 59, "magnetic_order": "ferromagnetic", "kind_of_order_is_decided_in_this_method": false}, "notes_on_the_results": {"notes": ["Within 1.5 eV of the Fermi level the density of states, per eV and atom and averaged over about 0.1 eV, is highest (1.57) at +0.45 eV. Within 1.5 eV of the Fermi level it is lowest (0.23) at −0.65 eV.", "The remaining notes are on the crystal's structure and ground state.", "The magnetic order is undecided, since the lowest states are too close to rank with confidence. DFT often gives a metal weak moments that the real one lacks, so this one's may not be real."]}, "run_times": {"this_property": ["Our DFT code, r²SCAN single point with density of states (4 atoms, 704 k-points, 4,725-point k-mesh for the density of states, spin-polarised): 56 s on 4 vCPUs (Intel Xeon)."]}}